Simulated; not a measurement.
{"formula": "Rb2MoOBr5", "space_group": "I4mm", "property": "magnetic ordering temperature, exchange couplings and magnons", "method": {"name": "r²SCAN+U+rVV10 (U = 2.7 eV on Mo) fit to collinear orders' energies, with a classical Monte Carlo", "program": "The DFT code and UppASD 6.0.2", "known_error": "On oxides and fluorides with a U it was mostly too low, and came within a quarter of the measured ordering temperature for 7 of 9 in our first test but only 1 of 11 in a second, where it gave 0.1 to 2 times the measured one, and it was far too high for a ferromagnetic iodide."}, "notes": ["The couplings are from the energies of collinear orders, with the relaxed crystal held. 10 runs were made, in cells of up to 36 atoms. The k-meshes have 9 to 32 points.", "The Curie–Weiss temperature is much rougher than an ordering temperature, and can have the wrong sign where couplings compete.", "A coupling's neighbours are the number of such pairs that an atom of its first site has, on average.", "With the same couplings, quantum spins S would have mean-field and Curie–Weiss temperatures (S + 1)/S times as large as these classical ones.", "With a U the couplings and magnons may still be too strong. Classical spins order too low, which can hide that in the temperature.", "The remaining notes are on the crystal's structure and ground state.", "r²SCAN+U+rVV10 can choose the wrong magnetic order, or give one to a crystal that really has none.", "A U can give moments to a compound with one d electron that really has none, as it does the metal SrVO₃, and VO₂, whose ions really pair."], "caution": "Some of these results are doubtful; see the notes after them.", "values": {"neel_temperature_K": 5.3, "mean_field_temperature_K": 13, "curie_weiss_temperature_K": -13, "model_keeps_the_order": true, "magnon_bandwidth_meV": 6.6, "fastest_magnon_speed_km_per_s": 5.2, "mean_spins_with_what_they_induce_μB": {"Mo": 1.0}, "chief_couplings": [{"pair": "Mo–Mo", "distance_Å": 7.43, "neighbours": 4, "spins": "opposed", "J_meV": -0.82}]}, "structure": {"cell": {"a": 7.427, "c": 9.984}, "sites": [["Rb", "4b", 0, 0.5, 0], ["Mo", "2a", 0, 0, 0.2273], ["O", "2a", 0, 0, 0.0592], ["Br", "2a", 0, 0, 0.4983], ["Br", "8c", 0.2436, 0.2436, 0.2505]], "relaxed_in": "r²SCAN+U+rVV10 (U = 2.7 eV on Mo)", "starting_structure": "a guess, made by putting other elements into another crystal's structure, and relaxing or resizing it with learned potentials"}, "ground_state": {"method": "r²SCAN+U+rVV10", "program": "dft", "energy_above_hull_meV_per_atom": 13, "magnetic_order": "antiferromagnetic"}, "notes_on_the_results": {"notes": ["They are fitted to E = −Σ J e·e over pairs of unit vectors, so a positive J favours parallel spins. There are 2 couplings, out to 7.4 Å, which take in those of longer bonds. Of the couplings, 1 is too small to tell from none, and taken as none. The fit misses the energies by 0.00 meV per spin, where those energies span 3.3 meV per spin.", "All of one atom's couplings add up to: Mo +3.30 meV. In such a sum each counts as positive where it favours this order. In the model, parallel spins lie 3.3 meV per spin above this order, with the structure held.", "In the model this order is stable against every small turn, so no spiral, canting or other order lies lower.", "In one direction its order has next to no stiffness, since its layers or chains are hardly coupled or since couplings cancel, and a lone layer or chain of such spins never quite orders. So the Monte Carlo's figure is only an estimate: the temperature at which the order spreads across the finite sample that was simulated, or across one of its layers. Whether and where the real crystal orders would depend on its anisotropy and on quantum fluctuations, which are left out.", "The magnons are from linear spin-wave theory without anisotropy. The long waves' speed in the slowest direction couldn't be settled.", "The remaining notes are on the crystal's structure and ground state.", "The gap in r²SCAN+U+rVV10 may be too narrow, but a U on Mo or W can also open a gap in a crystal that is really a metal."]}, "run_times": {"this_property": ["r²SCAN+U+rVV10 single point, 8 runs (spin-polarised): from 9 s (18 atoms, 18 k-points) to 35 s (36 atoms, 12 k-points) on 16 vCPUs, summing to 2.6 min.", "r²SCAN+U+rVV10 single point, 2 runs (18 atoms, 3×3×3 k-mesh, spin-polarised): 26 to 32 s each on 4 vCPUs (Intel Xeon).", "UppASD, classical Heisenberg Monte Carlo temperature scan with the model's ground state and spin waves (2 spins and 4 couplings per cell, supercells of some thousands of spins): 24 s on 16 vCPUs (AMD EPYC).", "Together these used 52 vCPU-minutes."]}}